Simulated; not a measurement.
{"formula": "Zr(BH4)4", "space_group": "P-43m", "property": "refractive index and optical absorption", "method": {"name": "r²SCAN+rVV10 by independent particles, moved to HSE06's gap, without excitons, local fields, phonons or spin–orbit coupling", "program": "dft", "known_error": "In our tests on three crystals of molecules or rare-gas atoms the refractive index was 6 to 9% too high, partly because their relaxed cells are denser than the measured ones."}, "notes": ["The onsets rest on HSE06's gap, which is too narrow in such crystals, and leave out excitons, which lower a real edge and so take back much of that error, or reverse it. In our two tests, that gap lay 0.3 and 0.4 eV above the measured edge of absorption.", "The remaining notes are on the crystal's structure and ground state.", "In a crystal of molecules, the gap in r²SCAN+rVV10 was typically 35 to 45% narrower than by G₀W₀ in our tests."], "structure": {"cell": {"a": 5.767}, "sites": [["Zr", "1a", 0, 0, 0], ["B", "4e", 0.2307, 0.2307, 0.2307], ["H", "4e", 0.3495, 0.3495, 0.3495], ["H", "12i", 0.2617, 0.2617, 0.0192]], "relaxed_in": "r²SCAN+rVV10", "starting_structure": "a measured one from the Crystallography Open Database"}, "values": {"refractive_index_at_long_wavelengths": 1.7, "electronic_permittivity": 2.9, "refractive_index_at_589_nm": 1.73, "abbe_number": 34, "onset_of_direct_absorption_at_1_per_μm_eV": 6.64, "onset_above_band_gap_eV": 0.38, "onset_of_direct_absorption_at_10_per_μm_eV": 6.68, "direct_absorption_at_589_nm_per_μm": 0, "efficiency_of_an_ideal_solar_cell_0.5_μm_thick_by_direct_absorption_percent": 0.0}, "ground_state": {"method": "r²SCAN+rVV10", "program": "dft", "energy_above_hull_meV_per_atom": 0, "magnetic_order": "none"}, "notes_on_the_results": {"notes": ["Every transition is moved up by 0.87 eV, which makes the least direct gap 6.29 eV, as in HSE06. The band gap in HSE06 is 6.26 eV, and without phonons nothing is absorbed between the two.", "The transition across r²SCAN+rVV10's least direct gap, at M, is forbidden or nearly so: its Kane energy 2|p|²/m is under 0.01 eV. The first transition at that point whose mean Kane energy is 1 eV or more lies 0.49 eV higher.", "Direct absorption that is under 1 per μm, but can still matter in a thick piece, begins at the least direct gap of 6.29 eV.", "Up to 13 eV, the mean ε₂, smoothed by 0.1 eV, has peaks of 9.8 at 7.1 eV, 1.8 at 8.6 eV, 3.7 at 10.7 eV and 4.8 at 11.4 eV."]}, "run_times": {"this_property": ["HSE06 single point (21 atoms, 32 k-points): 7 s on 16 vCPUs (AMD EPYC).", "r²SCAN+rVV10 single point with independent-particle optics (21 atoms, 5×5×5 k-mesh, 74 bands, k·p interpolation between the k-points): 20 s on 4 vCPUs (AMD EPYC).", "r²SCAN+rVV10 single point with independent-particle optics (21 atoms, 5×5×5 k-mesh, 1 k-point for the optics, 39 empty bands): 12 s on 4 vCPUs (AMD EPYC).", "Together these used 4.0 vCPU-minutes."]}}